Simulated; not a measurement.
{"formula": "NbMoTe4", "space_group": "Pm", "property": "band gap", "method": {"name": "HSE06, without phonons or spin–orbit coupling", "program": "dft", "known_error": "In our tests HSE06 left no gap in two magnets that are measured to have one of about 1 eV or more."}, "notes": ["The calculation keeps the crystal's symmetry, so it could miss a gap that needs orbitals or charges to order, or atoms to pair.", "Spin–orbit coupling, which is left out, can open a gap in a partly filled 4d or 5d shell.", "An atomic sphere holds only a third to three quarters of a 4d or 5d ion's spin."], "caution": "The crystal's structure or ground state is in some doubt; see the notes after the results.", "structure": {"cell": {"a": 6.291, "b": 3.639, "c": 7.187, "beta": 107.16}, "sites": [["Nb", "1a", 0, 0, 0], ["Mo", "1b", 0.4748, 0.5, -0.001], ["Te", "1a", 0.5656, 0, 0.7465], ["Te", "1a", 0.7352, 0, 0.2517], ["Te", "1b", 0.0655, 0.5, 0.7292], ["Te", "1b", 0.2481, 0.5, 0.2685]], "relaxed_in": "r²SCAN+rVV10", "starting_structure": "a guess, made by putting other elements into another crystal's structure, and relaxing or resizing it with learned potentials"}, "values": {"band_gap_eV": 0.0, "sizes_of_the_largest_moments_within_atomic_spheres_μB": {"Mo": 0.67}}, "ground_state": {"method": "r²SCAN+rVV10", "program": "dft", "energy_above_hull_meV_per_atom": 10, "band_gap_eV": 0.0, "band_gap_with_spin_orbit_eV": 0.0, "magnetic_order": "antiferromagnetic"}, "notes_on_the_results": {"notes": ["The bands touch, cross or nearly do, so any gap is under 0.05 eV.", "The band edges aren't followed once the gap has closed, so how far the bands overlap or have crossed is unknown.", "The remaining notes are on the crystal's structure and ground state.", "DFT often gives a metal weak moments that the real one lacks, so this one's may not be real.", "The ground state's bands, in r²SCAN+rVV10, touch or overlap only slightly, and that functional can close a real gap.", "Spin–orbit coupling takes the ground state's density of states at the Fermi level from 0.16 to 0.22 per eV per atom."]}, "run_times": {"this_property": ["HSE06 single point with band energies, 3 runs (12 atoms, 48 k-points, spin-polarised): from 2.0 min (bands at 5 k-points) to 2.7 min (bands at 15 k-points) on 16 vCPUs (AMD EPYC), summing to 6.8 min.", "PBEsol+U single point, 4 runs (12 atoms, 8 k-points, spin-polarised): 11 to 18 s each on 4 vCPUs (AMD EPYC), summing to 58 s.", "PBEsol+U search for the lowest filling of the orbitals (12 atoms, 8 k-points, spin-polarised, light settings): 34 s on 4 vCPUs (AMD EPYC).", "HSE06 single point (12 atoms, 48 k-points, spin-polarised): 80 s on 16 vCPUs (AMD EPYC).", "Together these used 2.3 vCPU-hours."]}}